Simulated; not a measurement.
{"formula": "Na2RuOsO6", "space_group": "P2_1/c", "property": "effective masses", "method": {"name": "r²SCAN without spin–orbit coupling or phonons, as the bare bands' conductivity masses, averaged over each edge's carriers at 300 K", "program": "The DFT code and BoltzTraP2 26.3.1", "known_error": "Our tests don't cover masses that fail their checks, or that are from a gap under 0.1 eV."}, "notes": ["Carrier masses, by BoltzTraP2 on the DFT code's bands in r²SCAN without spin–orbit coupling, whose gap is 0.05 eV. They are averaged over the carriers in all of a band edge's valleys at 300 K, with one relaxation time. Below, k is in the reciprocal axes of the conventional cell. The figures in these notes are only a guide, and aren't given as values.", "The remaining notes are on the crystal's structure and ground state.", "The magnetic orders were compared without spin–orbit coupling, which is strong on Ru and Os, and can change which is lowest.", "r²SCAN can choose the wrong magnetic order, or give one to a crystal that really has none."], "caution": "Some of these results are doubtful; see the notes after them.", "structure": {"cell": {"a": 5.294, "b": 5.363, "c": 9.208, "beta": 125.05}, "sites": [["Na", "4e", 0.2401, 0.0411, 0.7499], ["Ru", "2a", 0, 0, 0], ["Os", "2d", 0.5, 0, 0.5], ["O", "4e", 0.1655, 0.2062, 0.4577], ["O", "4e", 0.2545, 0.709, 0.4581], ["O", "4e", 0.3347, 0.013, 0.2516]], "relaxed_in": "r²SCAN", "starting_structure": "a calculated one from the Open Quantum Materials Database"}, "values": {"electron_mass_mₑ": null, "hole_mass_mₑ": null}, "ground_state": {"method": "r²SCAN", "program": "dft", "energy_above_hull_meV_per_atom": 7, "magnetic_order": "ferrimagnetic"}, "notes_on_the_results": {"notes": ["Electrons, whose edge lies at a point near k = (0.05, 0, 0.44): 0.47 mₑ at 26° from the normal to the bc plane, 0.48 along b and 0.54 at 6° from [10−1], with a harmonic mean of 0.49. Their density-of-states mass, that of one band with both spins which would hold as many carriers as all their valleys do, is 0.80 mₑ. At the edge's own wavevector, the next band of its spin lies 0.04 eV higher. Among the states within 0.1 eV of the edge, that vertical distance falls to zero. The other spin's edge lies about 0.07 eV higher.", "Holes, whose edge lies at a point near k = (0.15, 0.39, 0): 1.37 mₑ at 7° from a, 1.66 at 7° from the normal to the ab plane and 1.93 along b, with a harmonic mean of 1.62. Their band comes within 0.02 eV of that edge at a point near k = (0.26, 0, 0). Their density-of-states mass, that of one band with both spins which would hold as many carriers as all their valleys do, is 4.09 mₑ. At the edge's own wavevector, the next band of its spin lies 0.35 eV lower. Among the states within 0.1 eV of the edge, that vertical distance falls to zero. The other spin's edge lies about 0.61 eV lower.", "With a gap under 0.1 eV the masses are unsure, since a slight error in the levels could close it, or change a light mass greatly.", "A check of the slopes at some points suggests that the interpolation makes the holes about 8% too light.", "The remaining notes are on the crystal's structure and ground state.", "Without a U, the gap in r²SCAN of a compound with moments on an open d shell can be several times too narrow."]}, "run_times": {"this_property": ["r²SCAN single point with band energies, 7 runs (20 atoms, 420 k-points, spin-polarised): from 47 s (bands at 2 k-points) to 1.8 min (bands at 320 k-points) on 16 vCPUs (Intel Xeon), summing to 9.0 min.", "BoltzTraP2, band interpolation and Boltzmann transport (20 atoms, 13 bands, 637 irreducible k-points): 30 s on 4 vCPUs (AMD EPYC).", "Together these used 2.4 vCPU-hours."]}}